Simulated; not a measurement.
{"formula": "BaCdSbF", "space_group": "P4/nmm", "property": "surface energy and band edges", "of": {"face": "(1 0 0)", "termination": "BaCdSbF, with BaCdSbF at 2.30 Å beneath it as cut"}, "method": {"name": "r²SCAN+rVV10 on a slab, with HSE06 for the band edges that are marked so", "program": "dft", "known_error": "In our tests on ten faces, ionisation energies were on average 0.4 eV off in HSE06 and 0.8 in r²SCAN, and up to 1.1 and 1.7 too low (MgO), and seven faces' affinities 0.3 and 0.4 eV off on average, and up to 0.9 and 1.2; the surface energy is untested."}, "notes": ["The cut breaks 9.0 Ba–Sb (3.65 Å), 4.5 Ba–F (2.67 Å) and 4.5 Cd–Sb (2.93 Å) bonds per nm², besides 4.5 Cd–Cd (3.25 Å) contacts, for the two new faces together.", "The slab is bare and stoichiometric. A learned potential (PET-OMat) chose its cut and starting positions, from which r²SCAN+rVV10 relaxed it, with its middle held. A reconstruction may have been missed.", "The remaining notes are on the crystal's structure and ground state.", "Without spin–orbit coupling, a narrow gap in r²SCAN+rVV10 of a compound of Sb, Te, Hg or Tl can be too wide as well as too narrow.", "With spin–orbit coupling a gap in r²SCAN+rVV10 is usually too narrow, so it needn't be nearer the real one than the gap without."], "values": {"surface_energy_J_per_m2": 0.72, "ionisation_energy_eV": 3.47, "electron_affinity_eV": 2.91, "ionisation_energy_hse06_eV": 3.55, "electron_affinity_hse06_eV": 2.68, "gap_at_face_eV": 0.56, "tensile_surface_stress_averaged_over_directions_N_per_m": 0.0, "outer_atoms_move_out_from_slab_middle_A": {"Ba": -0.2, "Cd": -0.15, "Sb": 0.2, "F": -0.19}}, "structure": {"origin_choice": 2, "cell": {"a": 4.595, "c": 9.659}, "sites": [["Ba", "2c", 0.25, 0.25, 0.3601], ["Cd", "2a", 0.75, 0.25, 0], ["Sb", "2c", 0.25, 0.25, 0.8126], ["F", "2b", 0.75, 0.25, 0.5]], "relaxed_in": "r²SCAN+rVV10", "starting_structure": "a measured one from the Crystallography Open Database", "slab": {"atoms": 40, "thickness_A": 23.0, "surface_cell": {"a": 4.6, "b": 9.66, "gamma": 90.0}}}, "ground_state": {"method": "r²SCAN+rVV10", "program": "dft", "energy_above_hull_meV_per_atom": 0, "magnetic_order": "none"}, "notes_on_the_results": {"notes": ["The values leave out spin–orbit coupling, which takes the crystal's gap from 0.56 to 0.36 eV, and can move both band edges."]}, "run_times": {"this_property": ["The learned potential PET-OMat, first guess at the structure, which DFT may not use (8 atoms): 14 s on 4 vCPUs (Intel Xeon).", "The learned potential PET-OMat, screening and relaxations of candidate slabs, 3 runs (at most 128 atoms): from 25 s (1 face) to 2.9 min (12 faces) on 16 vCPUs, summing to 4.0 min.", "r²SCAN+rVV10 relaxation in a fixed cell (32 atoms, 10 k-points, cell with vacuum, 5 steps): 2.0 min on 4 vCPUs (Intel Xeon Platinum 8375C).", "r²SCAN+rVV10 relaxation in a fixed cell (48 atoms, 10 k-points, cell with vacuum, 5 steps): 53 s on 16 vCPUs (AMD EPYC).", "r²SCAN+rVV10 single point, 4 runs: from 9 s (8 atoms, 189 k-points) to 2.9 min (48 atoms, 21 k-points, cell with vacuum) on 4 vCPUs, summing to 5.6 min.", "r²SCAN+rVV10 single point with band energies, 4 runs (21 k-points, bands at 18 k-points, cell with vacuum): from 43 s (40 atoms) to 74 s (48 atoms) on 16 vCPUs (AMD EPYC), summing to 4.0 min.", "r²SCAN+rVV10 single point with band energies (8 atoms, 72 k-points, bands at 1 k-point): 9 s on 4 vCPUs (AMD EPYC).", "HSE06 single point (8 atoms, 72 k-points): 14 s on 16 vCPUs (AMD EPYC).", "r²SCAN+rVV10 single point, 7 runs (cell with vacuum): from 14 s to 50 s (both of those: 24 atoms, 21 k-points) on 16 vCPUs, summing to 3.0 min.", "r²SCAN+rVV10 single point, 4 runs: from 12 s (8 atoms, 168 k-points) to 36 s (24 atoms, 8 k-points, cell with vacuum) on 4 vCPUs, summing to 1.9 min.", "HSE06 single point, 4 runs (8 k-points, cell with vacuum): from 52 s (24 atoms) to 2.0 min (32 atoms) on 16 vCPUs (AMD EPYC), summing to 5.3 min.", "r²SCAN+rVV10 relaxation in a fixed cell, 6 runs (15 k-points, cell with vacuum): from 24 s (24 atoms, 7 steps) to 1.9 min (40 atoms, 5 steps) on 16 vCPUs, summing to 4.5 min.", "r²SCAN+rVV10 single point with band energies (8 atoms, 147 k-points, bands at 1 k-point): 5 s on 4 vCPUs (Intel Xeon 6975P-C).", "Together these used 6.5 vCPU-hours.", "These runs were for 4 cuts of its faces together."]}}